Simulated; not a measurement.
{"formula": "HfZrBiAs", "space_group": "P-6m2", "property": "Bader charges", "method": {"name": "r²SCAN, with Bader's analysis of the density", "program": "our DFT code", "known_error": "In our tests on over 100 crystals, our DFT code's and VASP's mean charges of an element differed by 0.01 e in the median, and by about 0.3 e at most, in perchlorates, where our DFT code's match a calculation with all the electrons."}, "notes": ["A Bader charge is not an oxidation state: in a salt it's usually smaller, and in an alloy it also counts how the atoms share the space.", "Our own script averages the atoms' charges, and gives any maximum of the density on a bond between two like atoms of a non-metal or metalloid to those atoms.", "Electrons between the atoms, as in an electride, count as an atom's unless the density has a maximum there.", "The values leave out spin–orbit coupling."], "values": {"mean_charges_e": {"Hf": 1.57, "Zr": 1.5, "Bi": -1.23, "As": -1.85}, "mean_basin_volumes_Å3": {"Hf": 15.4, "Zr": 15.7, "Bi": 33.7, "As": 26.3}}, "structure": {"cell": {"a": 3.953, "c": 13.462}, "sites": [["Hf", "2g", 0, 0, 0.3547], ["Zr", "2h", "1/3", "2/3", 0.1481], ["Bi", "1a", 0, 0, 0], ["Bi", "1d", "1/3", "2/3", 0.5], ["As", "2i", "2/3", "1/3", 0.2538]], "relaxed_in": "r²SCAN", "starting_structure": "a calculated one from the Open Quantum Materials Database"}, "ground_state": {"method": "r²SCAN", "program": "our DFT code", "energy_above_hull_meV_per_atom": 0, "magnetic_order": "none"}, "run_times": {"this_property": ["Our DFT code, r²SCAN single point with Bader charges (8 atoms, 676 k-points): 39 s on 4 vCPUs (AMD EPYC)."]}}